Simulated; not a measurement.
{"formula": "TmAs", "space_group": "Fm-3m", "property": "an insulator's band gap by Slater's half-occupation idea, a semilocal stand-in for GW", "method": {"name": "the DFT-1/2 method, starting from the crystal as relaxed in r²SCAN", "program": "VASP 6.6.1; Quantum ESPRESSO 7.5 for the free atoms' tabulated potentials", "run_in": "PBEsol-1/2", "in_general": "Ferreira, Marques and Teles's method (2008) adds to PBEsol the change in an atom's potential on losing half an electron, cut off to give the widest gap. It is self-consistent, without spin–orbit coupling. Against Tran and Blaha's measured gaps (2017), ours average 0.3 eV too wide for 32 semiconductors (at worst 1.0), and too narrow for five wide-gap oxides (0.5), seven wide-gap halides (1.0), and copper(I) oxide and halides (0.9). Quantum ESPRESSO's atomic code gives that change in the potential, and VASP the levels. Our own scripts trim the change, add it to the PAW data, choose the shells and radii, and find the band edges.", "caveats": ["Its base functional and its rule for d shells were kept here partly because the alternatives overshot measured gaps further, and this crystal may have been among those compared.", "Our PAW files hold the 4f electrons of Tm in the core, as those of a trivalent ion, so its 4f moments and levels are left out unless a method treats that shell by name."]}, "caution": "Some of these results are doubtful; see the notes after them.", "values": {"band_gap_in_PBEsol-1/2_in_eV": 0.37, "excess_of_the_least_direct_gap_over_the_band_gap_in_PBEsol-1/2_in_eV": 1.13}, "structure": {"cell": {"a": 5.716}, "sites": [["Tm", "4a", 0, 0, 0], ["As", "4b", 0.5, 0.5, 0.5]], "relaxed_in": "r²SCAN", "starting_structure": "a measured one from the Crystallography Open Database"}, "notes_on_the_results": {"notes": ["Band gap in PBEsol-1/2, by VASP, on the structure that r²SCAN gave: 0.37 eV, indirect, from Γ to X. The least direct gap is 1.50 eV, at X. The crystal's ground state gave it no gap, and this method can open one in a real semimetal too, since it overshoots most semiconductors' gaps and leaves out spin–orbit coupling. In our tests it gave two of four real semimetals about 0.6 eV.", "In plain PBEsol, the valence top's projection on the atoms' orbitals is 85% As p and 15% Tm p. Half an electron was taken from As 4p.", "The radius was scanned on a coarser k-mesh, where plain PBEsol gives no gap, and its bands overlap by at least 1.13 eV. With As 4p's potential cut off at 1.76, 2.06 and 2.41 Å, the gap is 0.23, 0.36 and 0.03 eV, so 1.99 Å was taken, at the peak of a curve through those.", "With the correction, the projection is 86% As p and 14% Tm p at the valence top, and 88% Tm d and 12% As d at the conduction bottom.", "Band gap in r²SCAN itself, by our DFT code in the ground state: none, so it is a metal."], "on_the_method": {"caveats": ["The crystal's ground state gave it no gap, and this method can open one in a real semimetal too, since it overshoots most semiconductors' gaps and leaves out spin–orbit coupling. In our tests it gave two of four real semimetals about 0.6 eV."]}}, "run_times": {"this_calculation": ["VASP, PBEsol-1/2 ground state and band-edge search, with the coarser runs that choose the correction (2 atoms, 8×8×8 k-mesh): 31 s on 16 vCPUs (Intel Xeon)."]}}